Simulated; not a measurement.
{"formula": "Cu3TiTe2S2", "space_group": "Cmm2", "property": "Bader charges", "method": {"name": "r²SCAN, with Bader's analysis of the density", "program": "our DFT code", "known_error": "In our tests on over 100 crystals, our DFT code's and VASP's mean charges of an element differed by 0.01 e in the median, and by about 0.3 e at most, in perchlorates, where our DFT code's match a calculation with all the electrons."}, "notes": ["A Bader charge is not an oxidation state: in a salt it's usually smaller, and in an alloy it also counts how the atoms share the space.", "Our own script averages the atoms' charges, and gives any maximum of the density on a bond between two like atoms of a non-metal or metalloid to those atoms.", "Electrons between the atoms, as in an electride, count as an atom's unless the density has a maximum there.", "The values leave out spin–orbit coupling."], "values": {"mean_charges_e": {"Cu": 0.34, "Ti": 1.56, "Te": -0.4, "S": -0.88}, "mean_basin_volumes_Å3": {"Cu": 15.2, "Ti": 10.1, "Te": 36.3, "S": 26.9}}, "structure": {"cell": {"a": 8.092, "b": 7.85, "c": 5.738}, "sites": [["Cu", "2a", 0, 0, 0], ["Cu", "4c", 0.25, 0.25, 0.4524], ["Ti", "2a", 0, 0, 0.4895], ["Te", "4d", 0.2665, 0, 0.7523], ["S", "4e", 0, 0.2305, 0.2518]], "relaxed_in": "r²SCAN", "starting_structure": "a calculated one, made by putting other elements into a structure from the Materials Project or the Crystallography Open Database and relaxing it with the learned potential PET-OMat"}, "ground_state": {"method": "r²SCAN", "program": "our DFT code", "energy_above_hull_meV_per_atom": 62, "magnetic_order": "none"}, "run_times": {"this_property": ["Our DFT code, r²SCAN single point with Bader charges (8 atoms, 500 k-points): 45 s on 4 vCPUs (AMD EPYC)."]}}